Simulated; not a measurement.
{"formula": "CaTiO3", "space_group": "Cmcm", "property": "electronic permittivity and Born charges", "method": {"name": "HSE06 perturbation theory, with the ions held, on the structure from r²SCAN", "program": "dft", "known_error": "In our tests of HSE06 on 19 crystals without moments, the electronic permittivity was typically 2% from the measured one, and at worst 35% too low."}, "notes": ["The indices and the reflectance, at normal incidence, hold well below the gap and above the vibrations, and the polarisability is by Clausius and Mossotti's relation. A single permittivity is a mean over directions, and the single index and the reflectance follow from the mean electronic permittivity. The principal indices are listed lowest first, and the birefringence is their spread.", "Tensors have x along a and y in the plane of a and b, and a Born tensor is that of the atom at its site's listed position, with a row for each direction of the field. An element's sites are numbered in the structure's order.", "The remaining notes are on the crystal's structure and ground state.", "A real form can lie above another if it is made at high pressure or temperature. DFT can also misrank two forms, as r²SCAN puts rutile above anatase, and hcp Co above bcc.", "The gap in r²SCAN is typically 20 to 30% too narrow, by our tests."], "caution": "Some of these results are doubtful; see the notes after them.", "values": {"electronic_permittivity": 5.03, "refractive_index": 2.24, "principal_refractive_indices": [2.239, 2.24, 2.25], "birefringence": 0.011, "reflectance_below_the_gap": 0.147, "electronic_polarisability_Å3_per_formula_unit": 7.65, "electronic_permittivity_tensor": [[5.02, 0, 0], [0, 5.06, 0], [0, 0, 5.02]], "born_charges_e": [{"site": "Ca1", "mean": 2.46, "tensor": [[2.54, 0, 0], [0, 2.31, 0], [0, 0, 2.53]]}, {"site": "Ca2", "mean": 2.46, "tensor": [[2.22, 0, 0], [0, 2.73, 0], [0, 0, 2.42]]}, {"site": "Ti", "mean": 6.67, "tensor": [[6.63, -0.48, -0.5], [0.56, 6.71, 0], [0.58, -0.04, 6.67]]}, {"site": "O1", "mean": -3.05, "tensor": [[-1.9, 0, 0], [0, -5.35, -0.04], [0, 0.01, -1.91]]}, {"site": "O2", "mean": -3.03, "tensor": [[-5.22, 0, 0], [0, -1.96, -0.08], [0, -0.1, -1.92]]}, {"site": "O3", "mean": -3.04, "tensor": [[-1.9, -0.11, 0], [0.03, -1.91, 0], [0, 0, -5.31]]}]}, "measured": ["Measured on CaTiO3 (Pnma): electronic permittivity 6 (from n squared).", "Measured on CaTiO3 (perovskite, Pnma): refractive index 2.38 (at 589 nm, single value).", "Measured on CaTiO3 (perovskite, optically isometric): refractive index 2.38 (at 589 nm, stabilised by a few per cent calcium aluminate in solid solution).", "Measured on CaTiO3 (Pnma): refractive index 2.35 (at 589 nm).", "Measured on CaTiO3 (perovskite, Pnma): size of the birefringence 0.017 (at 589 nm).", "Measured on CaTiO3 (perovskite, orthorhombic, Pnma): size of the birefringence 0.002 (single crystal, at 589 nm)."], "structure": {"cell": {"a": 7.6, "b": 7.676, "c": 7.667}, "sites": [["Ca", "4c", 0, 0.0099, 0.25], ["Ca", "4c", 0, 0.5148, 0.25], ["Ti", "8d", 0.25, 0.25, 0], ["O", "8e", 0.2054, 0, 0], ["O", "8f", 0, 0.2918, 0.0439], ["O", "8g", 0.2048, 0.7449, 0.25]], "relaxed_in": "r²SCAN", "starting_structure": "a calculated one from the Materials Project"}, "ground_state": {"method": "r²SCAN", "program": "dft", "energy_above_hull_meV_per_atom": 12, "magnetic_order": "none"}, "notes_on_the_results": {"notes": ["The structure's stability wasn't tested in HSE06. In r²SCAN a vibration at Γ is imaginary, at 118i cm⁻¹.", "The remaining notes are on the crystal's structure and ground state.", "The crystal lies 12 meV per atom above another structure of this formula, a measured one (COD 1567488) in space group Pnma."]}, "run_times": {"this_property": ["HSE06 single point (20 atoms, 32 k-points): 62 s on 16 vCPUs (AMD EPYC).", "HSE06 DFPT permittivity and Born charges with their ground state (20 atoms, 32 k-points): 9.9 min on 16 vCPUs (AMD EPYC).", "Together these used 2.9 vCPU-hours."]}}